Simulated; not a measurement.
{"formula": "CsDyTe4", "space_group": "P4/nbm", "property": "refractive index and optical absorption", "method": {"name": "r²SCAN+rVV10 by independent particles, moved to HSE06's gap, without excitons, local fields, phonons or spin–orbit coupling", "program": "our DFT code", "known_error": "We have no test with 4f electrons held in the core, and in our tests on 54 other crystals with direct gaps over 1.2 eV, it missed the refractive index measured below the gap by 3% on average."}, "notes": ["Local fields, which are strong in a molecule or a molecular ion, would lower the index most along its bonds, and can halve the birefringence. If p, d or f levels of Te form a band edge, spin–orbit coupling mixes them, which can brighten a weak or forbidden transition, though not one that parity forbids. The 4f electrons of Dy are held in the core, so every transition from or to them is missing, and the real crystal can absorb light below these onsets.", "The onsets share the error of HSE06's gap. In our tests on six semiconductors with 4f electrons in the core, HSE06's gap was narrower than the measured one, mostly an edge of absorption, by 0.35 eV on average and by up to 0.6.", "The remaining notes are on the crystal's structure and ground state.", "Dy is calculated as trivalent, with its 4f electrons held in the core, so their moment and levels are left out. Its PAW file is pslibrary's, regenerated with an added f projector that was set by agreement with VASP.", "Without spin–orbit coupling, a narrow gap in r²SCAN+rVV10 of a compound of Sb, Te, Hg or Tl can be too wide as well as too narrow.", "The ground state's values with spin–orbit coupling are our DFT code's without it, plus the changes that VASP finds in r²SCAN, since our DFT code can't add it with our PAW files that hold 4f electrons in the core."], "caution": "Some of these results are doubtful; see the notes after them.", "values": {"refractive_index_at_long_wavelengths": 2.97, "electronic_permittivity": 8.82, "refractive_index_at_589_nm": 3.96, "refractive_index_at_589_nm_by_polarisation": {"across c": 4.49, "along c": 2.62}, "birefringence_at_long_wavelengths": 0.826, "birefringence_at_589_nm": 1.869, "abbe_number": null, "onset_of_direct_absorption_at_1_per_μm_eV": 1.93, "onset_above_band_gap_eV": 1.25, "onset_of_direct_absorption_at_10_per_μm_eV": 2.02, "direct_absorption_at_589_nm_per_μm": 11, "efficiency_of_an_ideal_solar_cell_0.5_μm_thick_by_direct_absorption_percent": 5.7}, "structure": {"origin_choice": 2, "cell": {"a": 6.846, "c": 9.384}, "sites": [["Cs", "2a", 0.25, 0.25, 0], ["Dy", "2b", 0.25, 0.25, 0.5], ["Te", "8m", 0.1053, 0.8947, 0.307]], "relaxed_in": "r²SCAN+rVV10", "starting_structure": "a calculated one, made by putting other elements into a structure from the Materials Project or the Crystallography Open Database and relaxing it with the learned potential PET-OMat"}, "ground_state": {"method": "r²SCAN+rVV10", "program": "our DFT code", "energy_above_hull_meV_per_atom": 0, "magnetic_order_without_4f_moments": "none"}, "notes_on_the_results": {"notes": ["Every transition is moved up by 0.40 eV, which makes the least direct gap 1.48 eV, as in HSE06. The band gap in HSE06 is 0.68 eV, and without phonons nothing is absorbed between the two.", "The transition across r²SCAN+rVV10's least direct gap, at Γ, is forbidden or nearly so: its Kane energy 2|p|²/m is under 0.01 eV. The first transition at that point whose mean Kane energy is 1 eV or more lies 0.75 eV higher.", "Direct absorption that is under 1 per μm, but can still matter in a thick piece, begins at the least direct gap of 1.48 eV.", "The polarisations' onsets lie close together: their spread, from where one reaches 1 per μm to where all do, is 0.01 eV.", "Up to 8 eV, the mean ε₂, smoothed by 0.1 eV, has peaks of 12 at 3.2 eV, 9.9 at 4.0 eV and 8.6 at 5.5 eV.", "Light of 589 nm lies above the direct gap, so the index there is the real part of a complex one, which we haven't tested and which can change fast with the wavelength. The mean index doesn't rise from 656 nm to 486, where it is 3.73 and 3.46, so it has no Abbe number.", "Sunlight (AM1.5G) offers 61.1 mA/cm² above the band gap of 0.68 eV, of which a film 500 nm thick on a mirror, with no reflection at its front, absorbs 16.5 by direct transitions. With only the radiative loss of a perfect absorber with that gap, a film's efficiency would be 5.7%. With so indirect a gap a real film also absorbs with a phonon's help, as silicon does, and could be far more efficient.", "Spin–orbit coupling, which is left out, narrows the least direct gap by an estimated 0.06 eV, and may move the onsets by as much."]}, "run_times": {"this_property": ["Our DFT code, HSE06 single point with band energies (12 atoms, 32 k-points, bands at 1 k-point): 3.5 min on 16 vCPUs (Intel Xeon).", "Our DFT code, r²SCAN+rVV10 single point with independent-particle optics (12 atoms, 72 k-points, 169 bands, k·p interpolation between the k-points): 3.3 min on 4 vCPUs (Intel Xeon).", "Our DFT code, r²SCAN+rVV10 single point with independent-particle optics (12 atoms, 72 k-points, 1 k-point for the optics, 31 empty bands): 76 s on 4 vCPUs (Intel Xeon).", "Together these used 74 vCPU-minutes."]}}